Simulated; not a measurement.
{"formula": "PbTi2O6", "space_group": "C2/m", "property": "point defect", "of": {"defect": "Nb on Ti's site"}, "method": {"name": "DD-RSH-CAM supercell at one k-point, with the atoms held where r²SCAN left them after a search in PBEsol, and corrected for its size", "program": "VASP 6.6.1, with our DFT code for the band gap and the permittivities, and pydefect 0.10.1 for the correction", "known_error": "Seventeen donors' levels were 0.19 eV from measured ones on average, but the six deeper than 0.1 eV were 0.4 off and the worst 1.7."}, "notes": ["Charges from +1 to −1 were calculated, in a supercell of 72 atoms whose images lie 9.8 Å apart. There, at one mean-value k-point, away from Γ, VASP relaxed ten defect structures with PBEsol, and then, with r²SCAN, the best at each charge that the defect held. A relaxation stops, often at its first step in the second functional, once it is predicted to gain under 4 meV more in the first or 8 meV in the second, and that gain is counted. One that runs out of steps may have up to 50 meV left. The size correction (after Kumagai and Oba) uses a static permittivity of 19 to 50 by axis.", "Only the nearest neighbours are listed, so longer bonds may be left out.", "A shallow level's depth isn't the hybrid's own, since the model takes its mass and permittivity from the study in r²SCAN.", "The remaining notes are on the crystal's structure and ground state.", "The gap in r²SCAN is typically 20 to 30% too narrow, by our tests."], "caution": "Some of these results are doubtful; see the notes after them.", "structure": {"cell": {"a": 9.827, "b": 3.657, "c": 6.711, "beta": 115.84}, "sites": [["Pb", "2a", 0, 0, 0], ["Ti", "4i", 0.177, 0, 0.6155], ["O", "4i", 0.0156, 0, 0.6932], ["O", "4i", 0.2899, 0, 0.4145], ["O", "4i", 0.3484, 0, 0.8946]], "relaxed_in": "r²SCAN", "starting_structure": "a calculated one, made by putting other elements into a structure from the Materials Project or the Crystallography Open Database and relaxing it with the learned potential PET-OMat"}, "values": {"host_band_gap_eV": 2.83, "stable_charges": [1, 0], "transition_levels": [{"charges": "+1/0", "above_valence_band_eV": 2.83, "below_conduction_band_eV": 0.0, "kind": "shallow donor"}]}, "ground_state": {"method": "r²SCAN", "program": "our DFT code", "energy_above_hull_meV_per_atom": 17, "magnetic_order": "none"}, "notes_on_the_results": {"notes": ["VASP then ran DD-RSH-CAM on two of the defect's structures and on the perfect cell, with the atoms held. Those are the states that were stable in r²SCAN or might become so, with any other spin that lay lowest in PBEsol but that neither of the two could hold, and the hybrid hasn't tested any other charge. The valence-band top is the perfect cell's highest level, moved by r²SCAN's step from its k-point to the true top, and the gap of 2.8 eV is DD-RSH-CAM's by our DFT code. These values leave out spin–orbit coupling, which widens the ground state's gap by 0.02 eV. DD-RSH-CAM's share of exact exchange falls from 100% at short range to 15% at long range, which is the inverse of the crystal's electronic permittivity, and is half way between at 0.3 Å. Where a band edge is made of d levels whose shell isn't full, DD-RSH-CAM's gap can be far too wide: by 1 to 3 eV in the monoxides from MnO to NiO (Liu et al., 2020, J. Phys.: Condens. Matter 32, 015502). In our tests it is 0.7 eV too wide in TiO₂, whose shell is empty, and in LiCoO₂, whose cobalt has no moment, it is 6.5 eV where HSE06 gives 4.2.", "As the Fermi level rises through the gap, the defect's charge goes from +1 to 0. (+1/0) is shallow: no deeper state of its electron was found, and a hydrogen-like model with a calculated band mass of 0.67 free-electron masses binds it by under 0.01 eV. No negative state was found to be stable in the gap.", "Counting from the valence-band top, the study from r²SCAN's energies, in HSE06's gap of 2.2 eV, has (+1/0) shallow, under 0.01 eV from the conduction-band bottom by a hydrogen-like model.", "At a charge of +1, it has 6 O at 1.92 to 2.17 Å, where Ti had 6 O at 1.87 to 2.11 Å.", "In DD-RSH-CAM some of the charge is in a band at a charge of 0, so that state is left out.", "Where Nb has a partly filled d or f shell, its levels are less sure, since its structures and spins come from semilocal functionals, and a hybrid too can misplace such a shell. At a charge of −1 the extra electrons spread widely from each of the search's usual starting structures that settled in PBEsol, whose conduction band lies too low. So four distorted starting structures were relaxed again at a k-point where that band lies 0.61 eV higher. None gave a settled structure with those electrons localised in the gap. A DX centre isn't ruled out.", "These further numbers aren't settled. A state at a charge of 0 isn't counted, since some of the charge is in a band. If it is counted, then by DD-RSH-CAM's own states, at +1 and 0, (+1/0) lies 0.09 eV below the conduction-band bottom. The energy of so spread an electron depends on the cell. At its one k-point, the perfect crystal's lowest empty level lies 0.25 eV above the conduction-band bottom, and the electron gains up to 0.29 eV by exchange with itself."]}, "run_times": {"this_property": ["Our DFT code, r²SCAN DFPT permittivity and Born charges with their ground state (9 atoms, 144 k-points, further k-points of its own for the field's response): 41 s on 4 vCPUs (Intel Xeon 6975P-C).", "Our DFT code, RPA@r²SCAN dielectric matrix at one q-point with its ground state (9 atoms, 9 k-points, 974 empty bands, 150 eV screening cutoff): 7 s on 16 vCPUs (AMD EPYC).", "Our DFT code, DD-RSH-CAM single point (9 atoms, 144 k-points): 35 s on 16 vCPUs (AMD EPYC).", "Our DFT code, DD-RSH-CAM's screened stand-in single point with band energies (9 atoms, 144 k-points, bands at 1 k-point): 44 s on 16 vCPUs (AMD EPYC).", "Our DFT code, r²SCAN single point (9 atoms, 100 k-points): 9 s on 4 vCPUs (Intel Xeon Platinum 8488C).", "Our DFT code, HSE06 single point with band energies (9 atoms, 144 k-points, bands at 1 k-point): 53 s on 16 vCPUs (AMD EPYC).", "Our DFT code, r²SCAN single point with band energies (9 atoms, 225 k-points, bands at 4 k-points): 12 s on 4 vCPUs (AMD EPYC).", "Our DFT code, r²SCAN DFPT Γ-point phonons, permittivity and Born charges with their ground state (9 atoms, 144 k-points, further k-points of its own for the field's response): 31 s on 16 vCPUs (AMD EPYC).", "pydefect, finite-size charge corrections, 10 runs: 2 to 3 s each on 4 vCPUs, summing to 21 s.", "Its runs, timed or not, include those on the perfect crystal, and the semilocal search for the defect's structures."]}}